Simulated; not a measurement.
{"formula": "ZrP2Se", "space_group": "Pm", "property": "plasma frequency and Fermi velocity", "method": {"name": "r²SCAN+rVV10", "program": "The DFT code and BoltzTraP2 26.3.1", "known_error": "In our tests on 28 metals, its plasma frequencies missed the measured ones by 13% in the median and were mostly too high, most of all in the magnets Fe and FeSn, at 1.7 and 2.6 times the measured."}, "notes": ["BoltzTraP2 interpolated the bands from 1748 irreducible k-points. The sums over the Fermi surface are at 300 K, without spin–orbit coupling. The plasma frequency is Drude's, unscreened. All electrons are taken to have one mean free path λ, which isn't calculated. Correlations that make electrons heavier are left out."], "caution": "Some of these results are doubtful; see the notes after them.", "structure": {"cell": {"a": 3.589, "b": 3.423, "c": 6.812, "beta": 91.89}, "sites": [["Zr", "1a", 0, 0, 0], ["P", "1a", 0.4635, 0, 0.704], ["P", "1b", 1.0673, 0.5, 0.668], ["Se", "1b", 0.5077, 0.5, 0.175]], "relaxed_in": "r²SCAN+rVV10", "starting_structure": "a calculated one from the Alexandria database"}, "values": {"plasma_frequency_eV": 0.67, "rms_fermi_velocity_1e5_m_per_s": 2.48, "resistivity_times_mean_free_path_1e-16_ohm_m2": 304, "lowest_plasma_frequency_eV": 0.39, "highest_plasma_frequency_eV": 0.83, "resistivity_times_mean_free_path_along_best_axis_1e-16_ohm_m2": 202, "resistivity_times_mean_free_path_along_worst_axis_1e-16_ohm_m2": 825}, "ground_state": {"method": "r²SCAN+rVV10", "program": "dft", "energy_above_hull_meV_per_atom": 87, "magnetic_order": "none"}, "notes_on_the_results": {"notes": ["The plasma frequency is 0.83 eV along b, 0.71 along a and 0.39 along c, with a root mean square of 0.67. On their own k-mesh, these sums have 0.058 states per eV and atom at the Fermi level.", "The resistivity times λ is 202 × 10⁻¹⁶ Ω m² along b, 270 along a and 825 along c, with a harmonic mean of 304.", "In this method it has few carriers, whose number rests on a slight overlap of the bands, so these figures are only rough.", "The remaining notes are on the crystal's structure and ground state.", "The crystal's relaxation moved far from the starting structure.", "The ground state's bands, in r²SCAN+rVV10, touch or overlap only slightly, and that functional can close a real gap."]}, "run_times": {"this_property": ["r²SCAN+rVV10 single point with band energies (4 atoms, 512 k-points, bands at 253 k-points): 16 s on 4 vCPUs (AMD EPYC).", "r²SCAN+rVV10 single point with band energies, 4 runs (4 atoms, 512 k-points): from 8 s (bands at 644 k-points) to 14 s (bands at 1,748 k-points) on 16 vCPUs (AMD EPYC), summing to 39 s.", "BoltzTraP2, band interpolation and Boltzmann transport, 3 runs (4 atoms, 2 bands): from 2 s (253 irreducible k-points) to 12 s (1,748 irreducible k-points) on 4 vCPUs (Intel Xeon), summing to 17 s.", "Together these used 13 vCPU-minutes."]}}